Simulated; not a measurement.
{"formula": "SrMoO4", "space_group": "Cmcm", "property": "elastic stiffness", "method": {"name": "r²SCAN, from the stresses under strains of about 1% with the atoms relaxed, at 0 K", "program": "dft", "known_error": "In our tests of r²SCAN on semiconductors and insulators without moments, the bulk modulus was typically 6% from the measured one (167 crystals), and the shear modulus 4%, mostly too high (57)."}, "notes": ["The constants are the independent ones, in Voigt's notation, with x along a and y in the plane of a and b.", "The first three moduli are a polycrystal's, as Hill's means of Reuss's and Voigt's bounds, and they give the sound speeds and the Debye temperature. The hydrostatic bulk modulus is a single crystal's, in the limit of zero pressure. The minimum conductivity is Cahill's estimate of what vibrations alone would carry in the same solid fully disordered, at high temperature, and isn't the crystal's.", "An elastically stable crystal can still have unstable vibrations.", "The remaining notes are on the crystal's structure and ground state.", "In a wide-gap oxide of Ti, V, Nb, Ta, Mo or W, the gap in r²SCAN is typically 0 to 15% below the measured edge of absorption, by our tests."], "caution": "Some of these results are doubtful; see the notes after them.", "values": {"bulk_modulus_GPa": 48.5, "shear_modulus_GPa": 19.1, "young_modulus_GPa": 50.6, "poisson_ratio": 0.33, "elastically_stable": true, "elastic_constants_GPa": {"C11": 105, "C12": 13.0, "C13": 13.2, "C22": 111, "C23": 22.9, "C33": 124, "C44": 24.1, "C55": 5.4, "C66": 6.2}, "density_g_per_cm3": 4.14, "hydrostatic_bulk_modulus_GPa": 48.3, "bulk_modulus_bounds_GPa": [48.3, 48.7], "shear_modulus_bounds_GPa": [11.6, 26.5], "universal_anisotropy_index": 6.4, "bulk_over_shear_modulus": 2.54, "young_moduli_along_x_y_z_GPa": [102, 106, 118], "linear_compressibilities_along_x_y_z_per_TPa": [7.95, 6.82, 5.96], "longitudinal_sound_speed_km_per_s": 4.23, "transverse_sound_speed_km_per_s": 2.15, "mean_sound_speed_km_per_s": 2.41, "debye_temperature_K": 281, "minimum_lattice_thermal_conductivity_W_per_m_K": 0.73}, "measured": ["Measured on SrMoO4 (I41/a): Debye temperature 373 K (calorimetric, relaxation calorimetry).", "Measured on SrMoO4 (scheelite, I41/a): Debye temperature 252 K (from elastic constants).", "Measured on SrMoO4 (I41/a): Poisson's ratio 0.278 (298 K, Hill average from single-crystal elastic constants, ultrasonic pulse).", "Measured on SrMoO4 (I41/a): Poisson's ratio 0.301 (Hill average from single-crystal elastic constants, ultrasonic pulse).", "Measured on SrMoO4 (I41/a): Poisson's ratio 0.3.", "Measured on SrMoO4 (I41/a): Young's modulus 87 GPa.", "Measured on SrMoO4 (I41/a): bulk modulus 73 GPa.", "Measured on SrMoO4 (scheelite, I41/a): bulk modulus 71 GPa (powder, 300 K, high-pressure x-ray diffraction).", "Measured on SrMoO4 (I41/a): bulk modulus 73 GPa (from elastic constants compiled in Landolt-Börnstein).", "Measured on SrMoO4 (scheelite, I41/a): density 4.662 g/cm³.", "Measured on SrMoO4 (tetragonal, I41/a): density 4.701 g/cm³ (298 K).", "Measured on SrMoO4 (I41/a): longitudinal speed of sound 5.106 km/s (298 K, Hill average from single-crystal elastic constants, ultrasonic pulse).", "Measured on SrMoO4 (I41/a): longitudinal speed of sound 5.079 km/s (Hill average from single-crystal elastic constants, ultrasonic pulse).", "Measured on SrMoO4 (I41/a): shear modulus 33 GPa.", "Measured on SrMoO4 (I41/a): shear modulus 33.4 GPa (Hill average from single-crystal elastic constants, ultrasonic pulse).", "Measured on SrMoO4 (I41/a): transverse speed of sound 2.83 km/s (298 K, Hill average from single-crystal elastic constants, ultrasonic pulse).", "Measured on SrMoO4 (I41/a): transverse speed of sound 2.712 km/s (Hill average from single-crystal elastic constants, ultrasonic pulse)."], "structure": {"cell": {"a": 7.632, "b": 6.79, "c": 7.669}, "sites": [["Sr", "4c", 0, 0.1236, 0.25], ["Mo", "4c", 0, 0.6313, 0.25], ["O", "8f", 0, 0.2106, 0.5669], ["O", "8g", 0.1847, 0.474, 0.25]], "relaxed_in": "r²SCAN", "starting_structure": "a calculated one from the Open Quantum Materials Database"}, "ground_state": {"method": "r²SCAN", "program": "dft", "energy_above_hull_meV_per_atom": 64, "magnetic_order": "none"}, "notes_on_the_results": {"notes": ["The crystal is so anisotropic that its polycrystal's shear modulus, and what follows from that, is only a rough guide.", "The remaining notes are on the crystal's structure and ground state.", "The crystal lies 64 meV per atom above another structure of this formula, one from the Materials Project in space group I4_1/a."]}, "run_times": {"this_property": ["r²SCAN relaxation in a fixed cell for the elastic constants, 7 runs (12 atoms, 108 k-points): from 5 s (1 step) to 15 s (5 steps) on 16 vCPUs (AMD EPYC), summing to 76 s."]}}